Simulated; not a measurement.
{"fragment": "tailed-C7", "formula": "C7", "abbreviations": {"tailed-C7": "a ring of six bare carbon atoms with a seventh on it, C7"}, "face": "Ir(111)", "about": "Part of a survey of atoms and small clusters of C, B, Si and P, some with N or O, which a precursor or co-reactant might leave in the thermal atomic layer deposition of Ir on itself. The slab was cut from the crystal at rev-vdW-DF2's lattice (a = 3.859 Å), and is 11.1 Å thick, with its lowest 67% of atoms held. In rev-vdW-DF2's tests of this slab with Cl, CO and an adatom, a finer k-mesh than the energies' moved an energy of adsorption by up to 0.02 eV (1.0%), a wider cell (where the site was the same) by 0.05 eV (2.3%), and more held layers by 0.06 eV (2.9%), where the percentages are of those energies' mean size.", "method": "Plane-wave PAW DFT. rev-vdW-DF2 made the structures and vibrations, from starts that learned potentials proposed, and r²SCAN+rVV10, optB88-vdW and RPBE are single points on those structures. optB88-vdW is close kin to rev-vdW-DF2, so their agreement shows little, and RPBE has no dispersion, so it binds large fragments too weakly. A star marks what is adsorbed. Each fragment is alone in its cell on a clean face, where a film that grows is crowded and rough. Energies are electronic, with no zero-point energy unless they say so. The slab is Ir96, with its lowest 64 atoms held, in a cell of 1.03 nm² by 27.5 Å, with a dipole correction. Its k-mesh is 2×2 shifted for structures and 3×3 shifted for energies, which are extrapolated from a Gaussian smearing of 0.2 eV. Each energy had a search for lower electronic states. rev-vdW-DF2's also tested for a magnet, and the other methods have spin only where it found one. Free molecules and solids were relaxed in rev-vdW-DF2 too, in cells and meshes of their own, and each method has one cutoff for them and the slab. Atoms count as bonded within 1.22 times the sum of their covalent radii plus 0.1 Å, and hollows of different stacking aren't told apart. Wavenumbers are with the slab held still, so by the reduced mass the stretch of a bond to one of its atoms is too low, by up to about half where that atom is much the lighter.", "search": "The learned potential PET-MAD relaxed 112 starts, which were made by docking it at random sites. It then tried 96 changes to the lowest. Another learned potential relaxed 144 more starts. DFT relaxed 5 of the proposed structures.", "known_errors": ["Against 9 binding energies of H, O and small molecules on Ru, Rh and Ir, derived from measurements, the mean absolute error was 0.33 eV (29% of the mean size) in rev-vdW-DF2, 0.49 (43%) in r²SCAN+rVV10, 0.33 (29%) in optB88-vdW and 0.29 (25%) in RPBE. In rev-vdW-DF2, all of them were too strong. RPBE's error is mostly that of NH₃ and two alkanes, which it binds too weakly or not at all. In rev-vdW-DF2, 7 differences between them of over 0.2 eV (0.61 on average) were 25% off, and 100% had the right sign. So rev-vdW-DF2 missed our pass mark (0.2 eV and 25%, with differences under 50% off and 85% right in sign). Trends between faces are barely tested. No measured case had a halogen, a precursor or a large ligand, or was on Mo or a compound.", "No measured case had B, Si, P, a bare cluster or a C–C scission, and the error in an energy of formation grows with each atom.", "A random 75 early fragments were searched again, about three times as hard and from another seed. In rev-vdW-DF2 that found a state over 0.1 eV lower (3% of a mean formation energy) in 6 of them, by at most 0.8 eV. The larger ones among them had had about 50 to 65 starts on PET-MAD, where later ones have 112."], "first_starts_that_became_something_else_on_PET-MAD": {"cyclo[CCCCCCC]*": 5, "CCCCCCC*": 2, "cyclo[C(C)C(C)CCC]*": 1, "[C][C]1[C][C][C]2[C][C]12*": 1}, "formation_energy_eV": {"reaction": "7 CH4(g) → tailed-C7* + 14 H2(g)", "rev-vdW-DF2": 13.22, "r²SCAN+rVV10": 14.26, "optB88-vdW": 13.51, "RPBE": 15.56, "range": "2.34 eV, 17% of their mean size (1.04 eV without RPBE)", "signs": "agree"}, "formation_energy_per_atom_eV": {"rev-vdW-DF2": 1.89, "r²SCAN+rVV10": 2.04, "optB88-vdW": 1.93, "RPBE": 2.22}, "in_rev-vdW-DF2": {"bonded": "C to 1 Ir (×2); C to 2 Ir (×5)", "bonds_to_the_slab_Å": {"C1–Ir(s)": [1.87], "C2–Ir(s)": [2.45], "C3–Ir(s)": [2.08, 2.22], "C4–Ir(s)": [2.04, 2.22], "C5–Ir(s)": [2.02, 2.25], "C6–Ir(s)": [2.03, 2.22], "C7–Ir(s)": [2.08, 2.23]}, "own_bonds_Å": {"C1–C2": 1.4, "C2–C3": 1.5, "C3–C4": 1.45, "C4–C5": 1.46, "C5–C6": 1.47, "C2–C7": 1.5, "C6–C7": 1.44}, "bader_charge_e": -1.1, "bader_charges_e": {"C1": -0.16, "C2": -0.06, "C3": -0.18, "C4": -0.17, "C5": -0.17, "C6": -0.17, "C7": -0.18}, "work_function_eV": {"clean": 5.75, "with_it": 5.48}, "d_band_centre_of_the_bonded_atoms_when_clean_eV": -2.13, "largest_move_of_a_slab_atom_Å": 0.21, "wavenumbers_cm-1": "208 231 315 374 433 462 498 506 515 579 585 643 681 798 871 947 952 1063 1170 1183 1235", "poses_and_their_eV_above_it_on_the_structures_mesh": [["C to 1 Ir (×2); C to 2 Ir (×5)", 0.0], ["C to 3 Ir; C to 1 Ir (×4); C to 2 Ir (×2)", 0.2], ["C to 3 Ir; C to 1 Ir (×3); C to 2 Ir (×2)", 0.23], ["C to 2 Ir (×6); C to 1 Ir", 0.29], ["C to 3 Ir; C to 2 Ir (×6)", 0.34]], "structure_Å": "C1 0.00 0.00 1.99; C2 0.68 1.22 2.07; C3 -0.07 2.47 1.73; C4 0.66 3.72 1.64; C5 2.12 3.72 1.63; C6 2.85 2.45 1.63; C7 2.14 1.20 1.73; Ir(s) -0.10 -0.15 0.12; Ir(s) 1.34 2.37 0.01; Ir(s) -1.44 2.38 0.16; Ir(s) -0.05 4.84 0.10; Ir(s) 2.75 4.85 0.09; Ir(s) 4.18 2.36 0.09; Ir(s) 2.76 -0.05 0.17"}, "run_times": ["a search for a fragment's poses with the learned potential PET-MAD (103 atoms): 901 s on 16 vCPUs (AMD EPYC).", "relaxations with a learned potential, and not DFT (103 atoms): 14 s on one shared H100.", "rev-vdW-DF2 relaxation of a slab, 6 runs (96 to 103 atoms): 58 to 300 s each on 16 vCPUs (AMD EPYC, Intel Xeon).", "rev-vdW-DF2 single point on a slab, with a search for lower electronic states, 3 runs (96 to 103 atoms): 30 to 1,011 s each on 16 vCPUs (AMD EPYC, Intel Xeon).", "r²SCAN+rVV10 single point on a slab, with a search for lower electronic states, 2 runs (96 to 103 atoms): 206 to 469 s each on 16 vCPUs (AMD EPYC, Intel Xeon).", "optB88-vdW single point on a slab, with a search for lower electronic states, 2 runs (96 to 103 atoms): 52 to 70 s each on 16 vCPUs (AMD EPYC).", "RPBE single point on a slab, with a search for lower electronic states, 2 runs (96 to 103 atoms): 39 to 147 s each on 16 vCPUs (AMD EPYC, Intel Xeon).", "rev-vdW-DF2 force constants of an adsorbate by finite differences in the DFT code, 2 runs (103 atoms): 666 to 819 s each on 16 vCPUs (AMD EPYC, Intel Xeon)."]}